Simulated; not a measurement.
{"material": "P6₂22 NbSi₂(10-10) on I4/mmm TiAl₃(101)", "family": "joints between two conductors", "design": {"substrate": "TiAl3", "film": "NbSi2", "fit": 1}, "method": "One abrupt interface between two stoichiometric slabs in vacuum, at 0 K, with the film strained to the substrate. Each crystal was relaxed beforehand in r²SCAN+rVV10 in VASP. The learned potential PET-MAD ranked its faces and endings, and with D3 chose the arrangement, and but for a ferromagnet set the film's thinning and inner displacements and each slab's far face, which DFT holds as they are. r²SCAN+rVV10 in our DFT code (PAW, 480 eV, dipole correction) relaxed up to 6 Å on each side of the interface, and the same atoms of each slab alone, for up to three pairs of endings. The values are those of the pair with the highest work of separation less what its two cuts cost in the potential.", "check_against_measurements": {"summary": "The works were compared with published values for 30 pairs. The 6 pairs of solid elements, whose values rest on estimated surface energies, were 0.27 J/m² off (root mean square), but the 24 of a metal on a carbide, nitride or boride, mostly measured as liquid drops and then raised by 28% (the median by which the solid metals' calculated surface energies exceed their liquids' measured surface tensions), were 1.3 J/m² too high on average, and their differences hardly beat predicting none (1.15 against 1.26 J/m²). The work functions of 41 faces, nearly all of elements, were 0.31 eV off, and 0.11 eV too low on average. Works between other compounds, and the distance, are unchecked. About a fifth of the library was added after this comparison: most of its magnets, ordered alloys and semimetals, every crystal of over 24 atoms, and those with Pr, Nd or a noble gas.", "properties": {"work of separation": {"bar": "missed, with an error in a change of 1.18 J/m², against a bar of 0.45 and 1.44 for predicting no change", "least_change_taken_as_resolved": "1.45 J/m²"}, "contact potential": {"bar": "missed, with an error in a change of 0.41 eV, against a bar of 0.30 and 0.82 for predicting no change", "least_change_taken_as_resolved": "0.45 eV"}}}, "known_limit": "Where a line on other endings gives only their values, their warnings weren't printed. Such an ending may have a field, charge in its bands, next to no gap or rearranged atoms, as about half of those in a test of junctions did.", "warnings": ["Nothing tests whether the two crystals would react, or whether this interface could be grown. Other faces, endings or oxygen contents can give very different values."], "caution": "Some of these results are doubtful; see the notes after them.", "substrate": {"formula": "TiAl3", "space_group": "I4/mmm", "lattice_lengths_A": [3.816, 3.816, 8.548], "face": "(101)", "cells_in_the_ending": 1, "outer_planes_before_relaxing": "Al, Ti at 0.9 Å, Al at 1.7 Å, Al at 2.6 Å", "bare_work_function_eV": 4.47}, "film": {"formula": "NbSi2", "space_group": "P6_222", "lattice_lengths_A": [4.785, 4.785, 6.576], "face": "(10-10)", "cells_in_the_ending": 1, "outer_planes_before_relaxing": "Nb, Si₂ at 0.7 Å, Si at 1.3 Å, Nb₂ at 2.1 Å", "bare_work_function_eV": 3.58}, "fit": "4 cells of NbSi₂(10-10) on 7 of TiAl₃(101), with [1-210] along [10-1], in 125.0 Å² and 220 atoms; the film is strained by +1.6% and −2.2% in the plane and +0.1% along its normal", "values": {"work_of_separation_J_per_m2": 3.32, "shortest_distance_across_A": 2.43, "contact_potential_eV": -0.89}, "standard_errors": {}, "definitions": {"work_of_separation_J_per_m2": "The energy to part the interface into two relaxed slabs, with the film still strained.", "shortest_distance_across_A": "The shortest distance between an atom of the substrate and one of the film.", "contact_potential_eV": "The film's work function less the substrate's, on the bare faces that join."}, "search": ["the learned potential PET-MAD, with D3's dispersion, relaxed 48 placings of 6 pairs of endings, and has a work of separation of 3.63 J/m² for this one", "TiAl₃ ends, before relaxing and in one cell of its face, in Al, Ti at 0.9 Å, Al at 1.7 Å, Al at 2.6 Å", "NbSi₂ ends, before relaxing and in one cell of its face, in Nb, Si₂ at 0.7 Å, Si at 1.3 Å, Nb₂ at 2.1 Å"], "other_endings": ["in the same DFT with NbSi₂ ending in Si₂, Si at 0.7 Å, Nb₂ at 1.4 Å, Si at 2.2 Å, which ranks 0.14 J/m² behind: contact potential +0.01 eV and work of separation 3.19 J/m²", "in the same DFT with TiAl₃ ending in Al, Al at 0.9 Å, Ti at 1.7 Å, Al at 2.6 Å, which ranks 0.37 J/m² behind: contact potential −0.50 eV and work of separation 2.95 J/m²"], "bonding": "shortest distance across 2.43 Å (Si–Al, the film's atom first); contacts within 1.17 times their covalent radii and 0.7 Å of both atoms' shortest: Si–Al 6.4 per nm² at 2.43–2.61 Å, Nb–Ti 4.8 per nm² at 2.50–3.00 Å, Si–Ti 8.8 per nm² at 2.51–2.96 Å, Nb–Al 11.2 per nm² at 2.72–3.30 Å", "structure": {"cell_A": [[0.0, 9.361, 0.0], [-13.355, 4.681, 0.0], [0.0, 0.0, 38.4]], "symbols": "Al Al Ti Al Al Al Ti Al Al Al Ti Al Al Al Ti Al Al Al Ti Al Al Al Ti Al Al Al Ti Al Al Al Ti Al Al Al Ti Al Al Al Ti Al Al Al Ti Al Al Al Ti Al Al Al Ti Al Al Al Ti Al Al Al Ti Al Al Al Ti Al Al Al Ti Al Al Al Ti Al Al Al Ti Al Al Al Ti Al Al Al Ti Al Al Al Ti Al Al Al Ti Al Al Al Ti Al Al Al Ti Al Al Al Ti Al Al Al Ti Al Al Al Ti Al Si Si Si Nb Nb Si Si Si Nb Si Si Si Nb Nb Si Si Si Nb Si Si Si Nb Nb Si Si Si Nb Si Si Si Nb Nb Si Si Si Nb Si Si Si Nb Nb Si Si Si Nb Si Si Si Nb Nb Si Si Si Nb Si Si Si Nb Nb Si Si Si Nb Si Si Si Nb Nb Si Si Si Nb Si Si Si Nb Nb Si Si Si Nb Si Si Si Nb Nb Si Si Si Nb Si Si Si Nb Nb Si Si Si Nb Si Si Si Nb Nb Si Si Si Nb", "substrate_atoms": 112, "positions_from_the_learned_potential_A": [[-9.54, 3.54, 6.54], [-7.63, 11.22, 7.28], [-9.54, 9.37, 8.12], [-9.54, 12.09, 9.05], [-7.63, 10.14, 9.89], [-7.63, 3.52, 10.75], [-9.54, 10.93, 11.61], [-9.54, 4.3, 12.48], [-7.63, 11.71, 13.35], [-9.55, 9.75, 14.22], [-9.55, 12.48, 15.1], [-7.66, 10.53, 15.96], [-7.63, 3.88, 16.75], [-9.52, 11.25, 17.81], [-11.58, 9.4, 18.33], [-7.49, 2.76, 19.35], [-7.63, 8.22, 6.54], [-5.73, 6.54, 7.28], [-7.63, 4.69, 8.12], [-7.63, 7.41, 9.05], [-5.73, 5.46, 9.89], [-5.73, 8.2, 10.75], [-7.63, 6.25, 11.61], [-7.63, 8.98, 12.48], [-5.72, 7.03, 13.35], [-7.64, 5.08, 14.21], [-7.63, 7.81, 15.07], [-5.73, 5.87, 15.93], [-5.78, 8.55, 16.87], [-7.6, 6.69, 17.77], [-9.31, 4.64, 18.61], [-5.62, 7.39, 19.57], [-5.73, 3.54, 6.54], [-3.82, 1.86, 7.28], [-5.73, 9.37, 8.12], [-5.73, 2.73, 9.05], [-3.82, 10.14, 9.89], [-3.82, 3.52, 10.75], [-5.72, 10.93, 11.61], [-5.72, 4.3, 12.48], [-3.82, 2.35, 13.35], [-5.73, 9.75, 14.23], [-5.72, 3.12, 15.07], [-3.78, 10.54, 15.89], [-3.79, 3.89, 16.76], [-5.71, 11.24, 17.62], [-7.6, 9.34, 18.97], [-3.87, 2.61, 19.27], [-3.82, 8.22, 6.54], [-1.91, 6.54, 7.28], [-3.82, 4.69, 8.12], [-3.82, 7.41, 9.05], [-1.91, 5.46, 9.89], [-1.91, 8.2, 10.75], [-3.82, 6.25, 11.61], [-3.82, 8.98, 12.48], [-1.91, 7.03, 13.35], [-3.82, 5.09, 14.2], [-3.82, 7.81, 15.11], [-1.94, 5.85, 15.92], [-1.82, 8.57, 16.75], [-3.78, 6.58, 17.76], [-5.74, 4.63, 18.39], [-2.19, 7.34, 19.9], [-1.91, 3.54, 6.54], [-0.0, 1.86, 7.28], [-1.91, 9.37, 8.12], [-1.91, 2.73, 9.05], [-0.0, 0.78, 9.89], [-0.0, 3.52, 10.75], [-1.91, 1.57, 11.61], [-1.91, 4.3, 12.48], [-0.0, 2.35, 13.35], [-1.9, 9.75, 14.19], [-1.91, 3.12, 15.03], [-13.34, 5.84, 15.93], [-0.09, 3.92, 16.75], [-1.84, 1.96, 17.66], [-3.7, 9.33, 18.33], [-13.25, 7.65, 19.46], [-0.0, 8.22, 6.54], [-11.45, 11.22, 7.28], [-0.0, 4.69, 8.12], [-0.0, 7.41, 9.05], [-11.45, 10.14, 9.89], [-11.45, 12.88, 10.75], [-0.0, 6.25, 11.61], [-0.0, 8.98, 12.48], [-11.45, 11.71, 13.35], [-13.35, 9.76, 14.2], [-13.32, 12.49, 15.06], [-11.46, 10.57, 15.93], [-11.42, 13.26, 16.89], [-0.15, 6.66, 17.71], [-1.98, 4.65, 18.62], [-11.58, 11.96, 19.4], [-11.45, 8.22, 6.54], [-9.54, 6.54, 7.28], [-11.45, 4.69, 8.12], [-11.45, 7.41, 9.05], [-9.54, 5.46, 9.89], [-9.54, 8.2, 10.75], [-11.45, 6.25, 11.61], [-11.45, 8.98, 12.48], [-9.54, 7.03, 13.35], [-11.43, 5.08, 14.23], [-11.43, 7.81, 15.12], [-9.51, 5.87, 15.98], [-9.47, 8.6, 16.86], [-11.51, 6.59, 17.69], [-13.34, 4.68, 18.67], [-9.73, 7.35, 19.37], [-6.31, 6.17, 31.86], [-2.33, 3.55, 31.86], [-4.33, 4.86, 31.41], [-6.57, 3.73, 30.73], [-2.08, 5.99, 30.73], [-4.32, 2.52, 30.1], [-2.07, 3.62, 29.29], [-6.57, 6.1, 29.3], [-4.32, 4.86, 28.67], [-6.53, 3.64, 28.02], [-2.11, 6.07, 28.03], [-4.32, 7.19, 27.39], [-6.56, 6.03, 26.62], [-2.09, 3.69, 26.62], [-4.32, 4.86, 25.86], [-2.08, 5.98, 25.18], [-6.55, 3.75, 25.2], [-4.32, 2.53, 24.59], [-6.53, 5.99, 23.86], [-2.1, 3.75, 23.92], [-4.34, 4.88, 23.25], [-6.61, 3.68, 22.53], [-2.04, 5.97, 22.45], [-4.38, 2.61, 21.79], [-2.06, 3.66, 21.06], [-7.04, 5.3, 20.47], [-4.24, 5.0, 20.53], [-6.31, 10.85, 31.86], [-2.33, 8.23, 31.86], [-4.33, 9.54, 31.41], [-6.57, 8.41, 30.73], [-2.08, 1.31, 30.73], [-4.32, 7.2, 30.1], [-2.07, 8.3, 29.29], [-6.57, 10.78, 29.3], [-4.32, 9.54, 28.67], [-6.53, 8.32, 28.02], [-2.11, 1.39, 28.03], [-4.32, 2.51, 27.39], [-6.56, 10.71, 26.62], [-2.09, 8.37, 26.62], [-4.32, 9.54, 25.89], [-2.1, 1.28, 25.22], [-6.54, 8.42, 25.21], [-4.32, 7.19, 24.59], [-6.54, 10.65, 23.93], [-2.12, 8.38, 23.8], [-4.31, 9.53, 23.35], [-6.53, 8.38, 22.51], [-2.14, 1.4, 22.57], [-4.23, 7.22, 21.9], [-1.95, 9.9, 20.12], [-6.5, 10.71, 21.16], [-4.34, 9.53, 20.77], [-12.99, 6.17, 31.86], [-9.01, 3.55, 31.86], [-11.0, 4.86, 31.41], [-13.24, 13.09, 30.73], [-8.76, 5.99, 30.73], [-11.0, 11.88, 30.1], [-8.75, 3.62, 29.29], [-13.25, 6.1, 29.3], [-11.0, 4.86, 28.67], [-13.21, 13.0, 28.02], [-8.79, 6.07, 28.03], [-11.0, 7.19, 27.39], [-13.23, 6.03, 26.62], [-8.77, 3.69, 26.62], [-11.01, 4.86, 25.87], [-8.76, 5.99, 25.18], [-13.25, 13.08, 25.17], [-11.0, 11.89, 24.58], [-13.25, 5.95, 23.93], [-8.78, 3.75, 23.93], [-11.02, 4.86, 23.28], [-13.27, 13.0, 22.45], [-8.73, 6.01, 22.46], [-10.94, 11.94, 21.85], [-8.97, 3.71, 21.12], [-13.3, 5.94, 21.25], [-11.09, 4.97, 20.55], [-12.99, 10.85, 31.86], [-9.01, 8.23, 31.86], [-11.0, 9.54, 31.41], [-13.24, 8.41, 30.73], [-8.76, 10.67, 30.73], [-11.0, 7.2, 30.1], [-8.75, 8.3, 29.29], [-13.25, 10.78, 29.3], [-11.0, 9.54, 28.67], [-13.21, 8.32, 28.02], [-8.79, 10.75, 28.03], [-11.0, 11.88, 27.39], [-13.23, 10.71, 26.62], [-8.77, 8.37, 26.62], [-11.0, 9.54, 25.89], [-8.77, 10.65, 25.21], [-13.23, 8.42, 25.21], [-11.01, 7.19, 24.58], [-13.22, 10.66, 23.88], [-8.76, 8.4, 23.93], [-11.0, 9.54, 23.35], [-13.21, 8.34, 22.51], [-8.74, 10.73, 22.53], [-10.97, 7.2, 21.84], [-8.73, 8.45, 21.29], [-0.15, 5.42, 20.42], [-11.0, 9.56, 20.76]], "relaxed_positions_A": [[-9.54, 3.54, 6.54], [-7.63, 11.22, 7.28], [-9.54, 9.37, 8.12], [-9.54, 12.09, 9.05], [-7.63, 10.14, 9.89], [-7.63, 3.52, 10.75], [-9.54, 10.93, 11.61], [-9.54, 4.3, 12.48], [-7.63, 11.71, 13.35], [-9.54, 9.75, 14.22], [-9.54, 12.48, 15.11], [-7.66, 10.54, 15.96], [-7.62, 3.91, 16.77], [-9.52, 11.27, 17.83], [-11.57, 9.42, 18.38], [-7.48, 2.78, 19.4], [-7.63, 8.22, 6.54], [-5.73, 6.54, 7.28], [-7.63, 4.69, 8.12], [-7.63, 7.41, 9.05], [-5.73, 5.46, 9.89], [-5.73, 8.2, 10.75], [-7.63, 6.25, 11.61], [-7.63, 8.98, 12.48], [-5.72, 7.03, 13.35], [-7.64, 5.08, 14.21], [-7.63, 7.81, 15.07], [-5.73, 5.88, 15.95], [-5.79, 8.59, 16.87], [-7.59, 6.72, 17.76], [-9.29, 4.66, 18.66], [-5.62, 7.4, 19.56], [-5.73, 3.54, 6.54], [-3.82, 1.86, 7.28], [-5.73, 9.37, 8.12], [-5.73, 2.73, 9.05], [-3.82, 10.14, 9.89], [-3.82, 3.52, 10.75], [-5.72, 10.93, 11.61], [-5.72, 4.3, 12.48], [-3.82, 2.35, 13.35], [-5.73, 9.75, 14.23], [-5.72, 3.12, 15.07], [-3.79, 10.54, 15.92], [-3.79, 3.91, 16.77], [-5.71, 11.26, 17.63], [-7.59, 9.36, 19.03], [-3.88, 2.63, 19.3], [-3.82, 8.22, 6.54], [-1.91, 6.54, 7.28], [-3.82, 4.69, 8.12], [-3.82, 7.41, 9.05], [-1.91, 5.46, 9.89], [-1.91, 8.2, 10.75], [-3.82, 6.25, 11.61], [-3.82, 8.98, 12.48], [-1.91, 7.03, 13.35], [-3.82, 5.09, 14.2], [-3.82, 7.81, 15.13], [-1.93, 5.85, 15.93], [-1.82, 8.58, 16.76], [-3.79, 6.58, 17.76], [-5.75, 4.66, 18.42], [-2.1, 7.36, 19.86], [-1.91, 3.54, 6.54], [-0.0, 1.86, 7.28], [-1.91, 9.37, 8.12], [-1.91, 2.73, 9.05], [-0.0, 0.78, 9.89], [-0.0, 3.52, 10.75], [-1.91, 1.57, 11.61], [-1.91, 4.3, 12.48], [0.0, 2.35, 13.35], [-1.9, 9.75, 14.2], [-1.9, 3.12, 15.05], [-13.34, 5.84, 15.94], [-0.08, 3.93, 16.78], [-1.84, 1.98, 17.68], [-3.7, 9.33, 18.36], [-13.22, 7.67, 19.5], [-0.0, 8.22, 6.54], [-11.45, 11.22, 7.28], [-0.0, 4.69, 8.12], [-0.0, 7.41, 9.05], [-11.45, 10.14, 9.89], [-11.45, 12.88, 10.75], [0.0, 6.25, 11.61], [0.0, 8.98, 12.48], [-11.45, 11.71, 13.35], [-13.35, 9.76, 14.21], [-13.33, 12.49, 15.08], [-11.45, 10.56, 15.96], [-11.42, 13.27, 16.91], [-0.14, 6.66, 17.71], [-1.97, 4.65, 18.63], [-11.63, 11.99, 19.44], [-11.45, 8.22, 6.54], [-9.54, 6.54, 7.28], [-11.45, 4.69, 8.12], [-11.45, 7.41, 9.05], [-9.54, 5.46, 9.89], [-9.54, 8.2, 10.75], [-11.45, 6.25, 11.61], [-11.45, 8.98, 12.48], [-9.54, 7.03, 13.35], [-11.43, 5.08, 14.24], [-11.43, 7.81, 15.14], [-9.51, 5.87, 15.99], [-9.46, 8.63, 16.87], [-11.51, 6.59, 17.71], [-13.36, 4.68, 18.71], [-9.71, 7.36, 19.39], [-6.33, 6.19, 31.94], [-2.35, 3.57, 31.94], [-4.34, 4.88, 31.49], [-6.58, 3.75, 30.8], [-2.1, 6.01, 30.81], [-4.34, 2.54, 30.18], [-2.09, 3.65, 29.37], [-6.59, 6.12, 29.37], [-4.34, 4.88, 28.74], [-6.55, 3.67, 28.1], [-2.13, 6.1, 28.11], [-4.34, 7.22, 27.47], [-6.57, 6.05, 26.7], [-2.11, 3.71, 26.7], [-4.34, 4.89, 25.96], [-2.09, 6.01, 25.24], [-6.57, 3.76, 25.27], [-4.34, 2.55, 24.64], [-6.57, 6.01, 23.92], [-2.12, 3.78, 23.96], [-4.37, 4.92, 23.3], [-6.61, 3.7, 22.58], [-2.06, 6.0, 22.48], [-4.39, 2.65, 21.82], [-2.05, 3.68, 21.06], [-7.06, 5.3, 20.5], [-4.23, 5.05, 20.57], [-6.33, 10.87, 31.94], [-2.35, 8.25, 31.94], [-4.34, 9.56, 31.49], [-6.58, 8.43, 30.8], [-2.1, 1.33, 30.81], [-4.34, 7.22, 30.18], [-2.09, 8.33, 29.37], [-6.59, 10.8, 29.37], [-4.34, 9.56, 28.74], [-6.55, 8.35, 28.1], [-2.13, 1.41, 28.11], [-4.34, 2.54, 27.47], [-6.57, 10.73, 26.7], [-2.11, 8.39, 26.7], [-4.34, 9.56, 25.98], [-2.12, 1.31, 25.29], [-6.57, 8.42, 25.28], [-4.34, 7.22, 24.66], [-6.55, 10.67, 23.98], [-2.12, 8.41, 23.88], [-4.32, 9.55, 23.41], [-6.56, 8.4, 22.54], [-2.16, 1.42, 22.6], [-4.24, 7.27, 21.93], [-1.97, 9.93, 20.15], [-6.53, 10.71, 21.22], [-4.36, 9.57, 20.8], [-13.01, 6.19, 31.94], [-9.02, 3.57, 31.94], [-11.02, 4.88, 31.49], [-13.26, 13.11, 30.8], [-8.77, 6.01, 30.81], [-11.02, 11.9, 30.18], [-8.77, 3.65, 29.37], [-13.27, 6.12, 29.37], [-11.02, 4.88, 28.74], [-13.22, 13.03, 28.1], [-8.81, 6.1, 28.11], [-11.01, 7.22, 27.47], [-13.25, 6.05, 26.7], [-8.78, 3.71, 26.7], [-11.02, 4.88, 25.97], [-8.78, 6.01, 25.25], [-13.27, 13.1, 25.24], [-11.02, 11.91, 24.64], [-13.26, 5.97, 23.97], [-8.8, 3.78, 23.98], [-11.04, 4.89, 23.34], [-13.26, 13.03, 22.5], [-8.79, 6.02, 22.47], [-10.95, 12.0, 21.88], [-8.96, 3.75, 21.16], [-13.34, 5.93, 21.26], [-11.09, 5.03, 20.59], [-13.01, 10.87, 31.94], [-9.02, 8.25, 31.94], [-11.02, 9.56, 31.49], [-13.26, 8.43, 30.8], [-8.77, 10.69, 30.81], [-11.02, 7.22, 30.18], [-8.77, 8.33, 29.37], [-13.27, 10.8, 29.37], [-11.02, 9.56, 28.74], [-13.22, 8.35, 28.1], [-8.81, 10.78, 28.11], [-11.01, 11.9, 27.47], [-13.25, 10.73, 26.7], [-8.78, 8.39, 26.7], [-11.02, 9.57, 25.98], [-8.78, 10.69, 25.28], [-13.25, 8.44, 25.28], [-11.02, 7.22, 24.65], [-13.24, 10.69, 23.93], [-8.78, 8.44, 23.99], [-11.02, 9.57, 23.41], [-13.23, 8.37, 22.57], [-8.76, 10.75, 22.58], [-10.97, 7.26, 21.91], [-8.76, 8.48, 21.32], [-0.19, 5.4, 20.46], [-11.01, 9.62, 20.81]], "largest_force_eV_per_A": 0.038}, "notes_on_the_results": {"warnings": ["The interface has rearranged, moving an atom of Si in NbSi₂ by 1.9 Å. The work includes that, and another search could end elsewhere."]}, "run_times": ["structure search with the learned potential PET-MAD and D3 (220 atoms): 577 s on 16 vCPUs (Intel Xeon).", "r²SCAN+rVV10 relaxation of a slab in our DFT code, 7 runs (108 to 220 atoms): 50 to 453 s each on 16 vCPUs (AMD EPYC, Intel Xeon).", "r²SCAN+rVV10 single point of a slab in our DFT code, 3 runs (220 atoms): 259 to 410 s each on 60 vCPUs (AMD EPYC).", "r²SCAN+rVV10 single point of a slab in our DFT code, 4 runs (108 to 112 atoms): 40 to 213 s each on 16 vCPUs (AMD EPYC)."]}